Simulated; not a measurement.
{"formula": "ZnInAlF6", "space_group": "Imma", "property": "orbital make-up of the electronic states", "method": {"name": "r²SCAN, with Löwdin's projections of the states", "program": "our DFT code", "known_error": "In our tests on 61 crystals, our DFT code and VASP agreed within 0.05 eV on a centre and 1 point on a share nine times in ten, but another choice of orbitals often changes a share by 10 to 60% of itself, and typically moves a centre by 0.1 eV, or by 0.3 for an early metal's d and 0.7 for a metal's p."}, "notes": ["Our DFT code projects the states on free atoms' orbitals, made orthogonal by Löwdin's method, and our own script averages over energy, so counts and shares are approximate.", "A shell's centre is the mean energy of the middle 80% of its filled states, over all its element's atoms, and its marks are the means around their 10% and 90% points. Its count includes its share of the bonds, so a formally empty shell has one too.", "What a shell has below the lowest energy that is counted, as in the 2s bands of N, O and F, is left out, so its count can be short.", "In our tests against measurement (in arXiv:1505.05245 and arXiv:2007.11150), r²SCAN put the d states of Zn and Cd 1.6 to 3.2 eV too high.", "Energies are from the valence-band top, and states are counted down to −12 eV, or −17 for Zn 3d and In 5s. A shell may have gaps between its marks, so its centre is a mean and needn't be a level. Weight in a distant band can pull a mark far out, and the centre too.", "The shares of the highest filled and the lowest empty state are means over any states that are degenerate with them. Those within 0.3 eV can differ, since a flatter band nearby can outweigh that state.", "The rest of the states lies in shells that aren't named, such as most elements' outer s, or in no orbital, as between the atoms. Most metals' empty p shells aren't projected on, so their neighbours' counts and shares take in part of that weight.", "These states are calculated without spin–orbit coupling, which would split In 5p.", "The remaining notes are on the crystal's structure and ground state.", "The gap of a halide in r²SCAN is typically 25 to 35% too narrow, by our tests."], "structure": {"cell": {"a": 7.051, "b": 7.157, "c": 10.034}, "sites": [["Zn", "4a", 0, 0, 0], ["In", "4e", 0, 0.25, 0.6594], ["Al", "4c", 0.25, 0.25, 0.25], ["F", "4e", 0, 0.25, 0.2958], ["F", "4e", 0, 0.25, 0.9063], ["F", "16j", 0.2085, 0.0708, 0.1286]], "relaxed_in": "r²SCAN", "starting_structure": "a calculated one from the Alexandria database"}, "values": {"filled_shells": {"Zn 3d": {"electrons_per_atom": 10.0, "centre_eV": -3.44, "lower_mark_eV": -5.3, "upper_mark_eV": -1.4}, "In 5s": {"electrons_per_atom": 1.9, "centre_eV": -0.82, "lower_mark_eV": -4.0, "upper_mark_eV": 0.0}, "In 5p": {"electrons_per_atom": 0.4, "centre_eV": -3.1, "lower_mark_eV": -5.0, "upper_mark_eV": -0.2}, "Al 3p": {"electrons_per_atom": 0.5, "centre_eV": -4.97, "lower_mark_eV": -6.4, "upper_mark_eV": -2.6}, "F 2p": {"electrons_per_atom": 5.7, "centre_eV": -3.61, "lower_mark_eV": -5.7, "upper_mark_eV": -1.9}}, "shares_within_0.3_eV_of_the_valence_band_top_percent": {"In 5s": 70, "F 2p": 22, "In 5p": 4, "Zn 3d": 2, "Al 3p": 1, "the rest": 1}, "shares_within_0.3_eV_of_the_conduction_band_bottom_percent": {"In 5p": 84, "F 2p": 7, "Al 3p": 1, "In 5s": 1, "the rest": 8}, "shares_of_the_highest_filled_state_percent": {"In 5s": 69, "F 2p": 21, "In 5p": 6, "Zn 3d": 2, "Al 3p": 1, "the rest": 1}, "shares_of_the_lowest_empty_state_percent": {"In 5p": 82, "F 2p": 6, "Al 3p": 2, "the rest": 10}}, "ground_state": {"method": "r²SCAN", "program": "our DFT code", "energy_above_hull_meV_per_atom": 15, "magnetic_order": "none"}, "run_times": {"this_property": ["Our DFT code, r²SCAN single point with density of states (18 atoms, 5×5×5 k-mesh, 10×10×10 k-mesh for the density of states): 27 s on 16 vCPUs (AMD EPYC)."]}}